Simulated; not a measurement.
{"title": "A matched pair for the selective deposition of HfO₂: HfCl₄, with aniline as the inhibitor, on Cu(111) and on hydroxylated cristobalite", "precursor": "HfCl₄ [hafnium tetrachloride]", "inhibitor": "aniline", "co-reactant": "H₂O [water]", "series": ["Selective deposition: HfCl₄ [hafnium tetrachloride], after aniline, on two surfaces. The first is bare Cu(111), and the second is each member in turn"], "method": "Plane-wave PAW DFT, on periodic slabs. Learned potentials quenched any glass and proposed the poses and paths, and r²SCAN+rVV10 refined the lowest, so it gives the structures, bond lengths and charges. The other functionals' energies are single points on those structures, with hybrids only where the slab has a gap. A lower pose or path may exist, and only a few sorts of first reaction were searched. On a layer those were up to three sorts at what is left of the surface, and one attack on the inhibitor.", "known_errors": "Such calculations failed our test of whether they predict a measured selectivity. A kinetic rule, which we fixed beforehand, turned their energies into a call of growth on one surface, on the other, or with no selectivity. It was right for 22 of 50 published cases (44%), where always saying “no selectivity” is right for 25. Of the 25 selective cases it got 6 and had 3 backwards, and it called 9 of the other 25 selective. Where all the functionals agreed it was right for 19 of 38. On 24 further cases it got 11, as does that same guess. This tests the slabs, the energies and that rule together, and says nothing of any one energy's accuracy. The simpler comparisons of rates that are given here weren't tested themselves, and neither they nor the methods' agreement should be read as a forecast of whether or where a film grows. Each surface is one small, ideal patch, which is taken to stay as it is. A rate is that of the most reactive site that was found, however scarce, so a face with few such sites can seem as reactive as one with many. Steps, grain boundaries, dirt, later reactions, the precursor's decomposition in the gas and the growth of nuclei are left out, so a ratio of first steps' rates isn't a film's selectivity. This method's transition states missed our check against measurements: r²SCAN+rVV10 put 18 of 19, mostly of small molecules on silicon and metals, lower against the gas than experiments do, and was off by 0.38 eV on average (76% of their mean size, or 3.7 decades in a rate at 250 °C), and rev-vdW-DF2 by 0.30 eV (59%). A second check judged r²SCAN+rVV10's mean errors by pass marks that we fixed beforehand. Its measurements are mostly of small molecules, and its desorptions mostly of weakly bound ones, near 200 K. The 55 free-energy barriers to desorption from metals were 22% off, mostly too high, which passes, but is no better than guessing one value for all (rev-vdW-DF2 was 30% off, mostly too low, and misses). Without Au and Ag r²SCAN+rVV10's error is 32%, which would miss. The 31 on bare oxides and graphite were 18% off, which passes (rev-vdW-DF2 was 29% off, and misses). The 20 prefactors of desorption were 1.5 decades off, mostly too high, which only just passes, but is no better than guessing one value for all. The 16 free-energy barriers to a first reaction on metals were 26% off, mostly too low, which misses (rev-vdW-DF2 was 26% off, mostly too low, and misses). The 14 free-energy barriers to a layer's decomposition on metals were 51% off, mostly too high, which misses, and is no better than guessing one value for all (rev-vdW-DF2 was 50% off, and misses). The worst was four times too high, in a perfect layer that left its fragments no free site, and 3 more layers gave no value. The 10 chances that a precursor reacts at a collision were 4.2 decades off, too high in 8, which misses, and is no better than guessing one value for all (rev-vdW-DF2 was 4.0 decades off, too high in 8, and misses). About half of those references are our estimates from the dose that saturates a face, whereas the calculation is for its best site. The 12 chances that H₂ or CH₄ reacts at a collision with a metal were 1.6 decades off, too high in 12, which passes (rev-vdW-DF2 was 1.0 decades off, too high in 10, and passes). The 43 full layers' densities were 27% off, which misses. On metals the outcome was right for 42 of 43 molecules that react on heating, and 18 of 27 that leave whole, which misses. Another 5 of its slowest cases hadn't ended. No rate was checked for a precursor of Mo, Ru or Hf, on a native oxide, or for any precursor on a layer.", "definitions": "Energies are electronic ones, in eV, with no zero-point term. A binding energy, a top and a reaction energy count from the surface and the molecule apart, and are negative where they lie lower. A reaction's top is its highest saddle, or what stands in for one, and its products may lie higher still. Its barrier is that top above the whole molecule's bound state, as it's given. No barrier was searched between that state and the gas or a path's start, so the desorption barrier is taken as the binding's size. A reaction's values are those of the site where its path was followed, and its product may lie lower at another. A table of the fastest reaction's rates takes each method's own fastest at each temperature. But on a layer each reaction's way in from the gas was followed too, and gives the top where it's the harder step. A layer's loss counts from the intact layer, with any co-reactant apart. It's that of one of the better-held molecules, so a weaker one may go sooner, and the last ones later. A method that has no value for it is given r²SCAN+rVV10's in the fates. Those and the uptakes are a freshly dosed layer's, before any co-reactant. A star marks what is bound to the surface, and ·H a molecule or ligand that has taken up a hydrogen.", "rates": {"about": "Rates are by transition-state theory, from each named method's energies on r²SCAN+rVV10's structures, with a value for each temperature. The spread is the range of the methods' logarithms. rev-vdW-DF2 and optB88-vdW are close kin, so their agreement shows little. Gases are ideal, with their translation, rigid rotation, symmetry number and spin. Calculated vibrations are r²SCAN+rVV10's harmonic ones, of the whole molecule and of the surface's light atoms that it engages. A small imaginary one counts as real, and any under 50 cm⁻¹ is raised to that. Vibrations from the clean face are r²SCAN+rVV10's harmonic ones for the same sort of state without the inhibitor, so they leave out any entropy that crowding takes. Estimated vibrations come from a rule of ours, which turns a gas's rigid motions into soft vibrations and is fitted to calculated ones, so their prefactors are only typical ones. On 919 calculated states, most of them outside that fit, it misses the free energy's thermal part by 12% on average (about 13-fold in a rate at 280 °C), and by far more with bulky ligands, so it's shifted to match a like calculated state where there is one. Every site is taken to cover 0.2 nm², to match the calculated one, to ignore its neighbours and to trap each molecule that strikes it while it's empty. Desorption follows from that by detailed balance. “At once” marks a constant over kT/h, about 10¹³ s⁻¹, where this theory fails and no spread is given. A reaction's rate is how fast an unreacted site is converted for good, if that were its only reaction. A product can fall back until its by-product leaves, or until a further step uses it up, which is assumed to take a second. Only the time that a site spends unreacted is counted, so a rate can exceed that step's. A layer's group that leaves as a molecule counts as lost only once it's in the gas. An H atom that splits off an arriving molecule on a metal is assumed not to return. The rate includes the wait for a molecule, so it can't exceed the collisions, and methods that all reach that limit may still differ on the barrier. Tunnelling, other conformers and a weakly bound molecule's free gliding are left out, so the spread isn't the whole error. These are single steps on an ideal face, and not rates of growth.", "celsius": [150, 250, 350], "pressures_Pa": {"precursor": 10, "inhibitor": 100, "co-reactant": 100}}, "surfaces": {"Cu(111)": {"is": "bare Cu(111)", "work_function_eV": {"r²SCAN+rVV10": 4.93}}, "hydroxylated cristobalite": {"is": "α-cristobalite SiO₂(101) with 4.9 single silanols per nm²", "slab's_band_edges_from_the_vacuum_eV": {"r²SCAN+rVV10": {"highest_filled": -8.31, "lowest_empty": -1.59}, "HSE06-D3(BJ)": {"highest_filled": -9.17, "lowest_empty": -1.4}}}}, "precursor_on_the_clean_surfaces": {"Cu(111)": {"cell": "0.88 nm², 64 atoms before the gas, 4×4 k-points and 510 eV", "whole_molecule": {"held_by": "4 bonds between its Hf and the face's Cu and 3 bonds between its Cl and the face's Cu", "shortest_distances_Å": {"its Hf to the face's Cu": 2.51, "its Cl to the face's Cu": 2.43}, "its_most_stretched_bond": "Hf–Cl, by 8%", "bader_charge_of_the_bound_molecule_e": -0.3, "binding_energy_eV": {"r²SCAN+rVV10": -1.24, "rev-vdW-DF2": -0.72, "optB88-vdW": -0.78, "spread": "0.52 eV (42%)"}, "vibrations": "calculated", "desorption": {"log10_prefactor_per_second_at_250_C": 16.5, "log10_rate_constant_per_second": {"r²SCAN+rVV10": [3.0, 5.6, 7.4], "rev-vdW-DF2": [9.2, 10.6, 11.6], "optB88-vdW": [8.5, 10.1, 11.1], "spread": [6.2, 5.0, 4.2]}}}, "fastest_reaction_by_r²SCAN+rVV10_at_250_C": {"equation": "HfCl₄ → HfCl₃* + Cl*", "doubts": ["Some of these results are doubtful; see the notes after them."], "sort": "scission of its Hf–Cl bond", "lengths_at_its_top_Å": {"Hf–Cl, parting": 2.95}, "bader_charge_of_the_gas's_atoms_at_its_end_e": -0.21, "reaction_energy_eV": {"r²SCAN+rVV10": -1.19, "rev-vdW-DF2": -0.71, "optB88-vdW": -0.77, "spread": "0.48 eV (40%)"}, "vibrations": "calculated", "log10_prefactor_per_second_at_250_C": 12.8, "notes_on_the_results": {"doubts": ["By r²SCAN+rVV10 at 250 °C its product mostly falls back, so its rate rests on the assumed further step, and would be higher if that is quicker, as when its parts move apart on the metal or one of them desorbs."]}}}, "hydroxylated cristobalite": {"cell": "1.63 nm², 112 atoms before the gas, 1×1 k-points and 540 eV", "whole_molecule": {"held_by": "2 bonds between its Hf and the face's O and 3 hydrogen bonds between its Cl and the face's H", "shortest_distances_Å": {"its Hf to the face's O": 2.27, "its Cl to the face's H": 2.17}, "its_most_stretched_bond": "Hf–Cl, by 5%", "bader_charge_of_the_bound_molecule_e": -0.02, "binding_energy_eV": {"r²SCAN+rVV10": -1.19, "rev-vdW-DF2": -0.92, "optB88-vdW": -1.13, "HSE06-D3(BJ)": -1.22, "ωB97M-V": -1.25, "spread": "0.33 eV (28%)"}, "vibrations": "calculated", "desorption": {"log10_prefactor_per_second_at_250_C": 17.9, "log10_rate_constant_per_second": {"r²SCAN+rVV10": [4.8, 7.3, 9.0], "rev-vdW-DF2": [7.9, 9.9, 11.1], "optB88-vdW": [5.5, 7.9, 9.5], "HSE06-D3(BJ)": [4.4, 7.0, 8.7], "ωB97M-V": [4.1, 6.8, 8.5], "spread": [3.8, 3.1, 2.6]}}}, "fastest_reaction_by_r²SCAN+rVV10_at_250_C": {"equation": "O–H* + HfCl₄ → O–HfCl₃* + HCl", "sort": "exchange of its Cl with the face's O–H", "lengths_at_its_top_Å": {"O–H, parting": 1.25, "H–Cl, forming": 1.52, "Hf–O, forming": 1.9}, "reaction_energy_with_the_by_product_in_the_gas_eV": {"r²SCAN+rVV10": -0.47, "rev-vdW-DF2": -0.35, "optB88-vdW": -0.5, "HSE06-D3(BJ)": -0.59}, "the_same_with_the_product_settled_to_a_lower_form_which_the_rates_do_not_use_eV": {"r²SCAN+rVV10": -0.61, "rev-vdW-DF2": -0.48, "optB88-vdW": -0.64, "HSE06-D3(BJ)": -0.7, "ωB97M-V": -0.71, "spread": "0.23 eV (38%)"}, "desorption_barrier_of_the_by_product_eV": {"r²SCAN+rVV10": 0.34, "rev-vdW-DF2": 0.31, "optB88-vdW": 0.35, "HSE06-D3(BJ)": 0.34, "ωB97M-V": 0.23, "spread": "0.12 eV (35%)"}, "vibrations": "calculated", "log10_prefactor_per_second_at_250_C": 12.9}}}, "inhibitor_on_the_clean_surfaces": {"Cu(111)": {"cell": "0.88 nm², 64 atoms before the gas, 4×4 k-points and 510 eV", "whole_molecule": {"held_by": "1 bond between its N and the face's Cu", "shortest_distances_Å": {"its N to the face's Cu": 2.21}, "bader_charge_of_the_bound_molecule_e": 0.06, "binding_energy_eV": {"r²SCAN+rVV10": -1.18, "rev-vdW-DF2": -0.86, "optB88-vdW": -0.96, "spread": "0.32 eV (27%)"}, "vibrations": "calculated", "desorption": {"log10_prefactor_per_second_at_250_C": 17.2, "log10_rate_constant_per_second": {"r²SCAN+rVV10": [4.3, 6.8, 8.4], "rev-vdW-DF2": [8.1, 9.8, 11.0], "optB88-vdW": [6.9, 8.9, 10.2], "spread": [3.8, 3.0, 2.6]}}}, "fastest_reaction_by_r²SCAN+rVV10_at_250_C": {"equation": "aniline → NHPh* + H*, by N–H scission", "doubts": ["Some of these results are doubtful; see the notes after them."], "sort": "scission of its N–H bond", "lengths_at_its_top_Å": {"N–H, parting": 1.62}, "bader_charge_of_the_gas's_atoms_at_its_end_e": -0.78, "reaction_energy_eV": {"r²SCAN+rVV10": -0.78, "rev-vdW-DF2": -0.26, "optB88-vdW": -0.29, "spread": "0.52 eV (67%)"}, "vibrations": "calculated", "log10_prefactor_per_second_at_250_C": 12.5, "notes_on_the_results": {"doubts": ["By r²SCAN+rVV10 at 250 °C its H could return within a second, so its rate holds only if that H is carried off.", "Its reaction energy is that of a lower form of the product, to which no way was calculated."]}}, "other_reactions": [{"equation": "aniline → C₆H₆N* + H*, by C–H scission", "r²SCAN+rVV10": {"reaction_energy_eV": -0.48}}]}, "hydroxylated cristobalite": {"cell": "1.63 nm², 112 atoms before the gas, 1×1 k-points and 540 eV", "whole_molecule": {"held_by": "1 hydrogen bond between its N and the face's H and 1 hydrogen bond between its H and the face's O", "shortest_distances_Å": {"its N to the face's H": 1.89, "its H to the face's O": 2.09}, "bader_charge_of_the_bound_molecule_e": 0.07, "binding_energy_eV": {"r²SCAN+rVV10": -0.85, "rev-vdW-DF2": -0.77, "optB88-vdW": -0.93, "HSE06-D3(BJ)": -0.91, "ωB97M-V": -0.86, "spread": "0.16 eV (19%)"}, "vibrations": "calculated", "desorption": {"log10_prefactor_per_second_at_250_C": 17.4, "log10_rate_constant_per_second": {"r²SCAN+rVV10": [8.6, 10.3, 11.4], "rev-vdW-DF2": [9.5, 11.0, 12.0], "optB88-vdW": [7.6, 9.5, 10.7], "HSE06-D3(BJ)": [7.8, 9.7, 10.9], "ωB97M-V": [8.5, 10.2, 11.4], "spread": [1.9, 1.5, 1.3]}}}, "fastest_reaction_by_r²SCAN+rVV10_at_250_C": {"equation": "OH* + aniline → NHPh* + H₂O", "sort": "condensation of its N–H with the face's O–H group", "lengths_at_its_top_Å": {"N–H, parting": 1.54, "Si–O, parting": 1.79, "H–O, forming": 1.06, "Si–N, forming": 1.95}, "reaction_energy_with_the_by_product_in_the_gas_eV": {"r²SCAN+rVV10": 0.7, "rev-vdW-DF2": 0.67, "optB88-vdW": 0.55, "HSE06-D3(BJ)": 0.51, "ωB97M-V": 0.59, "spread": "0.19 eV (27%)"}, "the_same_with_the_product_settled_to_a_lower_form_which_the_rates_do_not_use_eV": {"r²SCAN+rVV10": 0.17, "rev-vdW-DF2": 0.16, "optB88-vdW": 0.07, "HSE06-D3(BJ)": 0.05, "ωB97M-V": 0.12, "spread": "0.12 eV (71%)"}, "desorption_barrier_of_the_by_product_eV": {"r²SCAN+rVV10": 0.62, "rev-vdW-DF2": 0.59, "optB88-vdW": 0.62, "HSE06-D3(BJ)": 0.6, "ωB97M-V": 0.55, "spread": "0.07 eV (11%)"}, "vibrations": "calculated", "log10_prefactor_per_second_at_250_C": 11.7}, "other_reactions": [{"equation": "aniline → NHPh* + H*, by N–H scission, opening one of the face's Si–O bonds", "r²SCAN+rVV10": {"reaction_energy_eV": 0.7}, "notes_on_the_results": {"doubts": ["At 250 °C its product mostly falls back."]}}]}}, "inhibitor_layers": {"Cu(111)": {"form": "a layer of C₆H₆N from aniline, held by N–Cu bonds (aniline → C₆H₆N* + ½ H₂)", "height_Å": 6.4, "bonds_to_the_face": {"N–Cu": {"for_each_molecule": 2.0, "mean_Å": 2.04}}, "share_of_the_face_hidden_from_above": 1.0, "widest_opening_from_above_Å": 0.1, "widest_opening_with_one_missing_Å": 1.8, "energy_of_adding_the_first_eV": {"r²SCAN+rVV10": -0.46, "rev-vdW-DF2": -0.1, "optB88-vdW": -0.18, "spread": "0.36 eV (78%)"}, "loss_by_H₂O": {"equation": "C₆H₆N* + H₂O → aniline + OH*", "doubts": ["Some of these results are doubtful; see the notes after them."], "reaction_energy_with_the_by_product_in_the_gas_eV": {"r²SCAN+rVV10": 0.24, "rev-vdW-DF2": 0.18, "optB88-vdW": 0.34, "spread": "0.16 eV (67%)"}, "the_same_with_the_product_settled_to_a_lower_form_which_the_rates_do_not_use_eV": {"r²SCAN+rVV10": 0.1, "rev-vdW-DF2": 0.03, "optB88-vdW": 0.17, "spread": "0.14 eV (140%)"}, "vibrations": "calculated", "log10_rate_per_molecule_per_second": {"r²SCAN+rVV10": [0.7, 0.9, 1.0], "rev-vdW-DF2": [-0.9, -0.4, 0.0], "optB88-vdW": [-0.5, 0.0, 0.3], "spread": [1.6, 1.3, 1.0]}, "notes_on_the_results": {"doubts": ["The layer is crowded, in that its weakest molecule gains 0.6 eV less than a lone one in r²SCAN+rVV10. Any one molecule's loss can relieve that, so a fast loss may only thin the layer."]}}, "notes_on_the_results": {"doubts": ["At 200 °C, with the inhibitor at 100 Pa and what it gives off at 0.1 Pa, this layer's free energy is about 1.2 eV a cell above that of the clean face, by r²SCAN+rVV10 and a lone molecule's thermal terms. So it would fill only with more of the inhibitor, or less of that gas."]}}, "hydroxylated cristobalite": {"no_layer": "No layer was built, since by r²SCAN+rVV10 the whole molecule leaves within a second even at 100 °C, and no reaction that was found would leave a lasting product within an hour at 1 kPa and up to 400 °C."}}, "precursor_on_a_layer_with_one_molecule_missing": {"Cu(111)": {"note": "These take the layer as given, though r²SCAN+rVV10 doesn't show it to stay at 350 °C.", "cell": "1.48 nm², with 199 atoms in the slab and its layer, 2×2 k-points and a cutoff of 510 eV", "not_searched": ["The products of scission of its Hf–Cl bond didn't keep their bonds as DFT relaxed them."], "whole_molecule": {"held_by": "no bond or hydrogen bond, going by distances", "shortest_distances_Å": {"its Hf to an inhibitor's H": 3.23}, "height_of_its_Hf_above_the_undisturbed_layer's_highest_heavy_atom_Å": 3.1, "bader_charge_of_the_bound_molecule_e": -0.01, "binding_energy_eV": {"r²SCAN+rVV10": -0.38, "rev-vdW-DF2": -0.32, "optB88-vdW": -0.5, "spread": "0.18 eV (47%)"}, "vibrations": "estimated", "desorption": {"log10_rate_constant_per_second": {"r²SCAN+rVV10": ["at once", "at once", "at once"], "rev-vdW-DF2": ["at once", "at once", "at once"], "optB88-vdW": [11.8, 12.8, "at once"]}}}}}, "run_times": {"about": "Measured hours of all the calculations that this pair draws on, most of which other records share. A card is a GPU.", "programs": ["dft", "dft", "PET-MAD-S 1.6.0", "dft-python", "simple-dftd3 1.7"], "r²SCAN+rVV10": {"core_hours": 838.7}, "rev-vdW-DF2": {"core_hours": 159.65}, "optB88-vdW": {"core_hours": 160.78}, "HSE06-D3(BJ)": {"core_hours": 43.17}, "ωB97M-V": {"core_hours": 127.36}, "searches, and other runs": {"core_hours": 650.24, "card_hours": 0.2}}}